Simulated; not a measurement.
{"material": "amorphous SiO₂/largely crystalline HfO₂ with an oxide layer of 75% In and 25% V", "family": "dipole layers between amorphous silica and largely crystalline hafnia", "design": {"dopant": "In", "codopant": "V", "share": 25}, "added_cations_1e14_per_cm2": {"In": 5.44, "V": 1.81}, "method": "Learned potentials made this structure. NEP89 quenched the two films, and PET-MAD relaxed them, and then, with every mass set to 25 u, melted the middle of the stack at 5000 K, held it at 3200 K for 4.5 ps, cooled it to 1400 K in 9 ps and then to 100 K, and relaxed it. r²SCAN at 500 eV (PAW, Γ point, dipole correction) then relaxed it for up to 12 steps, towards 0.12 eV/Å. Atoms tagged 0 stayed where the potentials put them, and those tagged 2 moved as one body. The undoped stacks' and crystalline oxides' values were calculated beforehand in the DFT code, with the same PAW files. A threshold shift is the vacuum step of a blank, which is the same stack with a layer of HfO₂, less this stack's.", "check_against_measurements": "This method missed its check: for six elements, differences between mean shifts were 0.32 V off, where 0.25 was allowed and predicting no change gives 0.44. That supports a large change's direction, and not its size. The other quantities are unchecked. No measured shift was compared for In. No measured shift was compared for V.", "limits": "There is no silicon channel, gate metal or fixed charge, and the layer was put at the interface by hand. The potentials have no explicit long-range electrostatics. PET-MAD's energies favour large dipoles more than r²SCAN's do, so it probably exaggerates differences between layers. The slab's free faces can set its gap. The melt's height is fixed by an assumed volume for each oxide, which the added thickness mostly repeats.", "note": "This is one small glass. Its step scatters from glass to glass by 0.6 to 1.2 V, depending on the layer, so only the mean of many is a prediction. A state's shares are as the DFT code divides it among the atoms, and another division would give other shares.", "zero_of_the_shifts": "The blank only adds HfO₂ to HfO₂, which should shift nothing, yet its vacuum step lies 0.26 ± 0.05 V from that of the stack with no layer, for an unknown cause. So the zero of these shifts is unsure by about that much, and those from the blank were mostly more negative than the measured ones. This layer's mean shift is negative from the blank and positive from the stack with no layer, so the calculation doesn't show which way it moves a threshold.", "threshold_shift_of_all_cells_V": {"mean": -0.093, "standard_error": 0.066, "cells": 123, "mean_from_the_stack_with_no_layer": 0.174}, "r2SCAN": {"vacuum_step_hafnia_less_silica_eV": -2.205, "slab_gap_eV": 2.353, "highest_filled_state_shares": {"Si": 0.0, "O": 0.94, "Hf": 0.0, "V": 0.0, "In": 0.05}, "lowest_empty_state_shares": {"Si": 0.01, "O": 0.28, "Hf": 0.02, "V": 0.66, "In": 0.04}, "threshold_shift_V": 0.832, "largest_force_left_eV_per_angstrom": 0.082, "dopants": {"In": {"effective_coordination_number": 4.55, "oxygen_bond_angstrom": 2.117, "share_of_its_oxygens_on_Si": 0.22, "share_of_its_oxygens_on_Hf": 0.65}, "V": {"effective_coordination_number": 3.93, "oxygen_bond_angstrom": 1.709, "share_of_its_oxygens_on_Si": 0.38, "share_of_its_oxygens_on_Hf": 0.38}}, "Si_O_Si_bridges": 44, "oxygens_on_one_Si": 8, "O_O_bonds": 0}, "structure_from_the_learned_potentials": {"cell_angstrom": [10.5, 10.5, 29.0], "elements": "Si Si Si O Si O Si O O O O Si Si Si Si O O Si O Si Si O O Si O Si O O Si O O Si O Si O Si Si O Si Si Si O O O O O O O O Si O O O O Si O O O O O O O O O O O O O O O O O O Hf Hf O O O O O O O O O Hf O O O O O O O O Hf O O O Hf O Hf O O Hf O Hf Hf Hf O O O Hf O O Hf Hf O O Hf O O Hf Hf O O O Hf Hf O O Hf Hf O Hf O O O O Hf Hf O O Hf O O O O V In O In In O O O O V O O In O O In O O In O", "tags": "1011110001110111010111011010011010000100011100000101010010010000010101112111121121112221222121112212112211222222221122221121211112112121121212211111111111111111111111", "positions_angstrom": [[3.635, 5.496, 11.085], [4.583, 10.281, 6.044], [7.149, 7.591, 10.426], [8.129, 0.065, 11.905], [7.375, 1.512, 12.187], [8.318, 3.979, 10.007], [7.96, 3.932, 8.43], [3.571, 0.845, 5.286], [2.392, 4.998, 7.548], [5.224, 4.942, 16.507], [5.949, 6.885, 9.593], [7.818, 5.022, 13.882], [2.43, 1.911, 5.803], [3.61, 0.158, 11.069], [5.051, 2.711, 10.495], [2.957, 0.476, 9.626], [4.439, 0.126, 7.647], [1.209, 3.912, 12.522], [9.932, 1.533, 7.302], [9.007, 3.923, 11.466], [8.678, 9.956, 10.493], [6.566, 7.729, 11.924], [4.771, 2.489, 8.825], [4.998, 8.165, 12.226], [4.743, 4.275, 10.807], [3.667, 1.329, 8.449], [3.119, 6.108, 9.664], [2.744, 3.464, 5.375], [8.448, 7.494, 6.601], [10.099, 5.627, 16.405], [4.606, 9.383, 11.129], [3.612, 7.319, 6.331], [0.644, 4.463, 13.898], [7.721, 10.218, 5.863], [0.664, 5.128, 5.682], [2.115, 6.365, 8.38], [6.062, 6.389, 8.07], [8.585, 2.581, 12.292], [2.249, 4.91, 5.923], [8.604, 1.15, 8.156], [9.87, 1.815, 5.699], [2.494, 4.701, 11.939], [9.97, 8.933, 10.304], [8.57, 6.799, 10.159], [9.361, 3.34, 5.361], [0.924, 1.578, 5.234], [7.606, 2.42, 7.971], [9.434, 7.773, 7.879], [8.337, 8.736, 5.561], [9.85, 7.53, 9.413], [4.711, 6.505, 7.209], [4.145, 1.674, 11.416], [7.852, 10.403, 7.475], [6.513, 2.122, 10.909], [9.651, 4.77, 6.105], [9.295, 4.494, 7.677], [0.717, 6.675, 9.222], [6.132, 10.405, 5.517], [3.072, 6.178, 5.275], [8.581, 5.14, 12.456], [4.128, 8.732, 5.745], [7.008, 7.414, 7.295], [8.808, 6.131, 5.771], [6.715, 4.896, 8.059], [2.352, 7.602, 7.341], [7.437, 9.102, 9.893], [8.712, 0.802, 5.119], [4.154, 6.783, 11.948], [2.51, 1.845, 7.43], [9.019, 0.796, 9.651], [6.257, 4.778, 13.605], [0.115, 3.931, 11.311], [8.678, 1.694, 23.807], [3.399, 6.907, 19.561], [8.459, 10.294, 19.773], [7.395, 5.416, 19.887], [2.996, 0.847, 14.686], [8.648, 3.445, 21.853], [1.433, 2.268, 12.854], [9.624, 3.522, 18.007], [0.994, 8.68, 23.881], [4.624, 8.73, 20.222], [1.495, 0.426, 19.138], [1.708, 4.186, 16.682], [4.803, 5.183, 22.337], [8.682, 8.687, 23.817], [8.646, 10.434, 21.861], [5.144, 1.697, 15.989], [5.923, 3.436, 22.041], [3.433, 1.687, 23.819], [8.651, 6.945, 21.852], [7.772, 6.535, 17.609], [0.678, 6.939, 22.052], [3.208, 3.511, 19.78], [3.742, 2.891, 17.91], [9.888, 5.114, 20.141], [3.434, 8.678, 23.807], [7.392, 6.936, 23.433], [2.374, 6.945, 14.614], [10.058, 5.191, 22.338], [4.652, 5.07, 19.897], [8.283, 3.843, 14.937], [7.387, 3.44, 23.433], [3.399, 6.916, 21.859], [8.731, 6.95, 19.691], [3.286, 10.3, 19.787], [10.058, 8.686, 22.35], [3.393, 10.44, 21.862], [3.394, 3.427, 21.853], [3.432, 5.174, 23.813], [10.059, 1.688, 22.345], [0.992, 1.689, 23.876], [0.989, 5.188, 23.871], [7.39, 10.438, 23.441], [5.852, 9.032, 18.201], [9.706, 8.224, 16.047], [0.671, 3.438, 22.055], [2.143, 10.434, 23.451], [6.243, 8.684, 23.865], [0.672, 10.436, 22.067], [8.459, 3.651, 19.682], [6.055, 5.373, 18.257], [6.237, 5.187, 23.863], [2.46, 6.408, 17.804], [8.679, 5.195, 23.804], [0.848, 5.136, 18.378], [2.839, 2.434, 16.144], [4.284, 1.697, 20.21], [6.763, 3.376, 18.537], [2.142, 6.93, 23.444], [0.654, 8.955, 18.407], [1.366, 3.108, 19.167], [4.802, 1.688, 22.343], [9.824, 8.758, 20.277], [6.24, 1.693, 23.866], [9.637, 10.401, 18.152], [6.784, 0.384, 18.941], [4.81, 8.682, 22.341], [0.19, 1.711, 18.275], [5.918, 10.437, 22.057], [9.37, 1.735, 20.067], [2.142, 3.434, 23.442], [5.924, 6.932, 22.042], [2.131, 5.312, 19.992], [0.623, 10.184, 14.051], [4.316, 10.38, 18.104], [1.818, 0.69, 13.457], [5.564, 10.404, 14.77], [2.152, 8.517, 19.701], [1.221, 8.448, 15.143], [10.272, 3.663, 15.553], [4.855, 8.831, 13.672], [1.697, 9.342, 16.875], [6.301, 9.377, 16.373], [8.093, 6.456, 14.698], [8.886, 6.77, 16.204], [10.374, 7.032, 18.499], [5.029, 7.144, 18.256], [5.506, 1.747, 18.104], [7.446, 8.501, 19.422], [6.467, 1.394, 13.535], [3.192, 5.628, 15.881], [2.44, 10.27, 12.127], [3.518, 3.702, 14.844], [5.656, 3.416, 14.924], [0.781, 1.88, 16.332]]}, "structure_after_r2SCAN": {"cell_angstrom": [10.5, 10.5, 29.0], "elements": "Si Si Si O Si O Si O O O O Si Si Si Si O O Si O Si Si O O Si O Si O O Si O O Si O Si O Si Si O Si Si Si O O O O O O O O Si O O O O Si O O O O O O O O O O O O O O O O O O Hf Hf O O O O O O O O O Hf O O O O O O O O Hf O O O Hf O Hf O O Hf O Hf Hf Hf O O O Hf O O Hf Hf O O Hf O O Hf Hf O O O Hf Hf O O Hf Hf O Hf O O O O Hf Hf O O Hf O O O O V In O In In O O O O V O O In O O In O O In O", "tags": "1011110001110111010111011010011010000100011100000101010010010000010101112111121121112221222121112212112211222222221122221121211112112121121212211111111111111111111111", "positions_angstrom": [[3.69, 5.534, 11.042], [4.583, 10.281, 6.044], [7.167, 7.603, 10.417], [8.14, 0.096, 11.894], [7.43, 1.57, 12.132], [8.305, 4.007, 9.997], [7.96, 3.932, 8.43], [3.571, 0.845, 5.286], [2.392, 4.998, 7.548], [5.233, 5.105, 16.323], [5.965, 6.891, 9.594], [7.803, 5.147, 13.766], [2.43, 1.911, 5.803], [3.654, 0.179, 11.053], [5.082, 2.73, 10.471], [2.956, 0.496, 9.634], [4.439, 0.126, 7.647], [1.235, 3.976, 12.417], [9.932, 1.533, 7.302], [9.052, 3.968, 11.415], [8.69, 9.967, 10.488], [6.599, 7.755, 11.92], [4.771, 2.489, 8.825], [5.032, 8.2, 12.198], [4.785, 4.298, 10.776], [3.667, 1.329, 8.449], [3.156, 6.148, 9.635], [2.744, 3.464, 5.375], [8.448, 7.494, 6.601], [10.115, 5.831, 16.191], [4.645, 9.402, 11.087], [3.612, 7.319, 6.331], [0.658, 4.532, 13.782], [7.721, 10.218, 5.863], [0.664, 5.128, 5.682], [2.115, 6.365, 8.38], [6.062, 6.389, 8.07], [8.656, 2.621, 12.245], [2.249, 4.91, 5.923], [8.604, 1.15, 8.156], [9.87, 1.815, 5.699], [2.532, 4.748, 11.868], [9.979, 8.945, 10.302], [8.586, 6.814, 10.158], [9.361, 3.34, 5.361], [0.924, 1.578, 5.234], [7.606, 2.42, 7.971], [9.434, 7.773, 7.879], [8.337, 8.736, 5.561], [9.863, 7.54, 9.408], [4.711, 6.505, 7.209], [4.201, 1.684, 11.412], [7.852, 10.403, 7.475], [6.556, 2.153, 10.86], [9.651, 4.77, 6.105], [9.295, 4.494, 7.677], [0.726, 6.677, 9.227], [6.132, 10.405, 5.517], [3.072, 6.178, 5.275], [8.636, 5.198, 12.386], [4.128, 8.732, 5.745], [7.008, 7.414, 7.295], [8.808, 6.131, 5.771], [6.715, 4.896, 8.059], [2.352, 7.602, 7.341], [7.448, 9.116, 9.888], [8.712, 0.802, 5.119], [4.197, 6.815, 11.918], [2.51, 1.845, 7.43], [9.028, 0.807, 9.65], [6.253, 4.909, 13.448], [0.15, 3.996, 11.201], [8.67, 1.893, 23.613], [3.403, 7.095, 19.36], [8.477, 10.483, 19.579], [7.402, 5.603, 19.704], [2.968, 0.944, 14.61], [8.64, 3.644, 21.659], [1.462, 2.337, 12.724], [9.627, 3.717, 17.806], [0.986, 8.879, 23.687], [4.627, 8.923, 20.037], [1.524, 0.602, 18.89], [1.719, 4.353, 16.518], [4.795, 5.382, 22.143], [8.674, 8.886, 23.623], [8.638, 10.633, 21.667], [5.136, 1.83, 15.845], [5.915, 3.635, 21.847], [3.425, 1.886, 23.625], [8.643, 7.144, 21.658], [7.784, 6.698, 17.434], [0.67, 7.138, 21.858], [3.215, 3.704, 19.59], [3.758, 3.068, 17.739], [9.893, 5.305, 19.951], [3.426, 8.877, 23.613], [7.384, 7.135, 23.24], [2.362, 7.073, 14.402], [10.05, 5.39, 22.144], [4.656, 5.26, 19.714], [8.226, 3.988, 14.859], [7.379, 3.639, 23.239], [3.391, 7.115, 21.665], [8.739, 7.136, 19.493], [3.292, 10.484, 19.593], [10.05, 8.885, 22.156], [3.385, 10.638, 21.668], [3.386, 3.626, 21.66], [3.424, 5.373, 23.619], [10.051, 1.887, 22.152], [0.984, 1.888, 23.682], [0.981, 5.388, 23.677], [7.382, 10.637, 23.247], [5.863, 9.201, 18.045], [9.669, 8.424, 15.868], [0.663, 3.637, 21.861], [2.135, 10.633, 23.257], [6.235, 8.883, 23.671], [0.664, 10.635, 21.873], [8.468, 3.845, 19.491], [6.062, 5.552, 18.063], [6.229, 5.386, 23.669], [2.476, 6.584, 17.604], [8.671, 5.394, 23.61], [0.865, 5.331, 18.186], [2.845, 2.589, 15.981], [4.29, 1.888, 20.027], [6.776, 3.552, 18.363], [2.134, 7.129, 23.25], [0.666, 9.139, 18.195], [1.368, 3.292, 19.008], [4.794, 1.887, 22.149], [9.836, 8.946, 20.083], [6.232, 1.892, 23.672], [9.649, 10.593, 17.959], [6.785, 0.569, 18.798], [4.802, 8.881, 22.147], [0.2, 1.896, 18.102], [5.91, 10.636, 21.863], [9.388, 1.931, 19.882], [2.134, 3.633, 23.248], [5.916, 7.132, 21.848], [2.135, 5.508, 19.797], [0.565, 10.307, 13.917], [4.324, 10.55, 17.916], [1.809, 0.774, 13.368], [5.57, 10.526, 14.658], [2.163, 8.706, 19.488], [1.186, 8.545, 14.944], [10.237, 3.816, 15.434], [4.874, 8.899, 13.633], [1.728, 9.423, 16.662], [6.378, 9.532, 16.241], [8.088, 6.602, 14.532], [8.879, 6.958, 16.025], [10.376, 7.215, 18.296], [5.042, 7.317, 18.08], [5.518, 1.923, 17.939], [7.465, 8.689, 19.24], [6.516, 1.517, 13.481], [3.199, 5.766, 15.67], [2.49, 10.288, 12.121], [3.542, 3.823, 14.673], [5.684, 3.526, 14.768], [0.786, 2.039, 16.171]]}, "run_times": ["melt and quench of 2 cells with the learned potential PET-MAD, 64 runs (166 atoms): 2,128 to 5,548 s each on 4 vCPUs (AMD EPYC, Intel Xeon).", "r²SCAN relaxation, 127 runs (166 atoms): 118 to 1,987 s each on 16 vCPUs (AMD EPYC, Intel Xeon).", "HSE06 single point, 4 runs (166 atoms): 522 to 996 s each on 16 vCPUs (AMD EPYC, Intel Xeon)."]}